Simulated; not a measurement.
{"series": "Binding of C₂H₄NO₂⁻, to give M(III) with 2 × glycinate, at a net charge of +1", "what_changes": "the element M", "about": "These values are gathered from the members' own records, and the series may have further members that aren't given here. A pair of members is compared in the methods that have both. The methods disagree on it if two put it in opposite orders, each by more than any stated margin, and it's otherwise too close to tell if one is within that margin. Signs are counted likewise. A percentage is null where the mean size is within the margin. Agreement between methods doesn't show that they're right.", "quantities": [{"quantity": "log₁₀ K of binding, with 12 outer waters", "methods_and_checks": ["Single points in def2-TZVPD and SMD water, with any CCSD(T) in a local approximation (DLPNO) and near its basis limit, on B3LYP-D4's structures and vibrations of the lowest forms that a learned potential proposed, at 25 °C. Any CCSD(T) has ωB97M-V's outer waters. All methods share their arrangements, which scatter by about 6 kJ/mol a solute, so small differences between members may be chance. Against 553 binding constants that were measured, or follow from measured constants, ωB97M-V's values with 12 outer waters were 2.5 powers of ten off on average (50% of their mean size), with a mean error of +1.8. The other methods' average misses were: PBE0-D3(BJ) 3.3, r²SCAN-D4 2.9, CCSD(T) 2.5 (on 131). Between like-charged cases that differ only in the ion or the ligand, the 2741 changes were off by 67% of their measured mean size, and 92% of the 1754 of a power of ten or more had the right sign. Within one oxidation state, the 2708 changes were off by 67% of their measured mean size, and 92% of the 1736 of a power of ten or more had the right sign. The check of ωB97M-V, whose marks were 2 powers of ten, 50% and 85%, was missed."], "members": [{"member": "Al", "note": "[Al(C₂H₄NO₂)(H₂O)₄]²⁺ + C₂H₄NO₂⁻ ⇌ [Al(C₂H₄NO₂)₂(H₂O)₂]⁺ + 2 H₂O.", "ωB97M-V": 7.5, "PBE0-D3(BJ)": 7.8, "r²SCAN-D4": 5.6, "CCSD(T)": 8.1}, {"member": "Sc", "note": "[Sc(C₂H₅NO₂)(OH)(H₂O)₄]²⁺ + C₂H₄NO₂⁻ ⇌ [Sc(C₂H₄NO₂)₂(H₂O)₃]⁺ + 2 H₂O.", "ωB97M-V": 6.0, "PBE0-D3(BJ)": 7.2, "r²SCAN-D4": 4.3}, {"member": "Cr", "note": "[Cr(C₂H₄NO₂)(H₂O)₄]²⁺ + C₂H₄NO₂⁻ ⇌ [Cr(C₂H₄NO₂)₂(H₂O)₂]⁺ + 2 H₂O.", "ωB97M-V": 8.5, "PBE0-D3(BJ)": 9.7, "r²SCAN-D4": 8.2}, {"member": "Fe", "note": "[Fe(C₂H₅NO₂)(OH)(H₂O)₄]²⁺ + C₂H₄NO₂⁻ ⇌ [Fe(C₂H₄NO₂)₂(H₂O)₂]⁺ + 3 H₂O.", "ωB97M-V": 7.6, "PBE0-D3(BJ)": 9.0, "r²SCAN-D4": 6.2}, {"member": "Co", "note": "[Co(C₂H₄NO₂)(H₂O)₄]²⁺ + C₂H₄NO₂⁻ ⇌ [Co(C₂H₄NO₂)₂(H₂O)₂]⁺ + 2 H₂O.", "ωB97M-V": 12.5, "PBE0-D3(BJ)": 13.9, "r²SCAN-D4": 11.8, "CCSD(T)": 12.7}, {"member": "Ga", "note": "[Ga(C₂H₄NO₂)(H₂O)₄]²⁺ + C₂H₄NO₂⁻ ⇌ [Ga(C₂H₄NO₂)₂(H₂O)₂]⁺ + 2 H₂O.", "ωB97M-V": 9.1, "PBE0-D3(BJ)": 9.5, "r²SCAN-D4": 7.7, "CCSD(T)": 10.5}, {"member": "Y", "note": "[Y(C₂H₄NO₂)(H₂O)₆]²⁺ + C₂H₄NO₂⁻ ⇌ [Y(C₂H₄NO₂)₂(H₂O)₄]⁺ + 2 H₂O.", "ωB97M-V": 5.1, "PBE0-D3(BJ)": 4.6, "r²SCAN-D4": 3.6}, {"member": "Ru", "note": "[Ru(C₂H₄NO₂)(H₂O)₄]²⁺ + C₂H₄NO₂⁻ ⇌ [Ru(C₂H₄NO₂)₂(H₂O)₂]⁺ + 2 H₂O.", "ωB97M-V": 14.5, "PBE0-D3(BJ)": 16.2, "r²SCAN-D4": 14.4}, {"member": "In", "note": "[In(C₂H₄NO₂)(H₂O)₄]²⁺ + C₂H₄NO₂⁻ ⇌ [In(C₂H₄NO₂)₂(H₂O)₂]⁺ + 2 H₂O.", "ωB97M-V": 7.2, "PBE0-D3(BJ)": 8.7, "r²SCAN-D4": 7.1, "CCSD(T)": 8.5}, {"member": "La", "note": "[La(C₂H₄NO₂)(H₂O)₈]²⁺ + C₂H₄NO₂⁻ ⇌ [La(C₂H₄NO₂)₂(H₂O)₅]⁺ + 3 H₂O.", "ωB97M-V": 2.5, "PBE0-D3(BJ)": 4.5, "r²SCAN-D4": 1.5}, {"member": "Ce", "note": "[Ce(C₂H₄NO₂)(H₂O)₇]²⁺ + C₂H₄NO₂⁻ ⇌ [Ce(C₂H₄NO₂)₂(H₂O)₅]⁺ + 2 H₂O.", "ωB97M-V": 2.3, "PBE0-D3(BJ)": 3.8, "r²SCAN-D4": 1.2}, {"member": "Au", "note": "[Au(C₂H₅NO₂)(OH)(H₂O)₂]²⁺ + C₂H₄NO₂⁻ ⇌ [Au(C₂H₄NO₂)₂]⁺ + 3 H₂O. Its record lists a doubt.", "ωB97M-V": 16.1, "PBE0-D3(BJ)": 17.5, "r²SCAN-D4": 14.9, "CCSD(T)": 19.5}, {"member": "Bi", "note": "[Bi(C₂H₅NO₂)(OH)(H₂O)₃]²⁺ + C₂H₄NO₂⁻ ⇌ [Bi(C₂H₄NO₂)₂(H₂O)₄]⁺.", "ωB97M-V": 8.4, "PBE0-D3(BJ)": 7.7, "r²SCAN-D4": 6.5}], "agreement": {"margin": 0.5, "all methods": {"on_each_member's_sign": {"agree": 13, "disagree": 0}, "on_each_pair's_order": {"agree": 65, "disagree": 2, "too_close_to_tell": 11}}, "PBE0-D3(BJ) against ωB97M-V": {"on_each_member's_sign": {"agree": 13, "disagree": 0}, "on_each_pair's_order": {"agree": 66, "disagree": 2, "too_close_to_tell": 10}, "mean_difference": 0.985, "mean_absolute_difference_as_percent_of_the_mean_size": 14.2, "mean_absolute_difference_in_changes_between_members_as_percent_of_their_mean_size": 19.4}, "r²SCAN-D4 against ωB97M-V": {"on_each_member's_sign": {"agree": 13, "disagree": 0}, "on_each_pair's_order": {"agree": 69, "disagree": 1, "too_close_to_tell": 8}, "mean_difference": -1.1, "mean_absolute_difference_as_percent_of_the_mean_size": 13.3, "mean_absolute_difference_in_changes_between_members_as_percent_of_their_mean_size": 15.6}, "CCSD(T) against ωB97M-V": {"on_each_member's_sign": {"agree": 5, "disagree": 0}, "on_each_pair's_order": {"agree": 9, "disagree": 0, "too_close_to_tell": 1}, "mean_difference": 1.38, "mean_absolute_difference_as_percent_of_the_mean_size": 13.2, "mean_absolute_difference_in_changes_between_members_as_percent_of_their_mean_size": 31.6}}}, {"quantity": "log₁₀ K of binding, with no outer waters", "methods_and_checks": ["Single points in def2-TZVPD and SMD water, with any CCSD(T) in a local approximation (DLPNO) and near its basis limit, on B3LYP-D4's structures and vibrations of the lowest forms that a learned potential proposed, at 25 °C. Each species' form was chosen by ωB97M-V, allowing for outer waters, and so needn't be its lowest without them, or in another method. Against 553 binding constants that were measured, or follow from measured constants, ωB97M-V's values with no outer waters were 9.3 powers of ten off on average (185% of their mean size), with a mean error of +9.3. The other methods' average misses were: PBE0-D3(BJ) 10.0, r²SCAN-D4 10.1, LC-ωPBE-D3(BJ) 10.4, CCSD(T) 9.1 (on 188). Between like-charged cases that differ only in the ion or the ligand, the 2741 changes were off by 121% of their measured mean size, and 93% of the 1754 of a power of ten or more had the right sign. Within one oxidation state, the 2708 changes were off by 120% of their measured mean size, and 93% of the 1736 of a power of ten or more had the right sign. The check of ωB97M-V, whose marks were 2 powers of ten, 50% and 85%, was missed."], "members": [{"member": "Al", "note": "[Al(C₂H₄NO₂)(H₂O)₄]²⁺ + C₂H₄NO₂⁻ ⇌ [Al(C₂H₄NO₂)₂(H₂O)₂]⁺ + 2 H₂O.", "ωB97M-V": 17.4, "PBE0-D3(BJ)": 18.2, "r²SCAN-D4": 16.9, "LC-ωPBE-D3(BJ)": 18.9, "CCSD(T)": 17.9}, {"member": "Sc", "note": "[Sc(C₂H₅NO₂)(OH)(H₂O)₄]²⁺ + C₂H₄NO₂⁻ ⇌ [Sc(C₂H₄NO₂)₂(H₂O)₃]⁺ + 2 H₂O.", "ωB97M-V": 11.7, "PBE0-D3(BJ)": 12.9, "r²SCAN-D4": 10.5, "LC-ωPBE-D3(BJ)": 13.4}, {"member": "Cr", "note": "[Cr(C₂H₄NO₂)(H₂O)₄]²⁺ + C₂H₄NO₂⁻ ⇌ [Cr(C₂H₄NO₂)₂(H₂O)₂]⁺ + 2 H₂O.", "ωB97M-V": 19.3, "PBE0-D3(BJ)": 20.2, "r²SCAN-D4": 19.7, "LC-ωPBE-D3(BJ)": 20.9}, {"member": "Fe", "note": "[Fe(C₂H₅NO₂)(OH)(H₂O)₄]²⁺ + C₂H₄NO₂⁻ ⇌ [Fe(C₂H₄NO₂)₂(H₂O)₂]⁺ + 3 H₂O.", "ωB97M-V": 16.4, "PBE0-D3(BJ)": 17.3, "r²SCAN-D4": 15.2, "LC-ωPBE-D3(BJ)": 18.5}, {"member": "Co", "note": "[Co(C₂H₄NO₂)(H₂O)₄]²⁺ + C₂H₄NO₂⁻ ⇌ [Co(C₂H₄NO₂)₂(H₂O)₂]⁺ + 2 H₂O.", "ωB97M-V": 24.1, "PBE0-D3(BJ)": 25.1, "r²SCAN-D4": 25.0, "LC-ωPBE-D3(BJ)": 26.1, "CCSD(T)": 24.3}, {"member": "Ga", "note": "[Ga(C₂H₄NO₂)(H₂O)₄]²⁺ + C₂H₄NO₂⁻ ⇌ [Ga(C₂H₄NO₂)₂(H₂O)₂]⁺ + 2 H₂O.", "ωB97M-V": 19.7, "PBE0-D3(BJ)": 20.5, "r²SCAN-D4": 19.6, "LC-ωPBE-D3(BJ)": 21.3, "CCSD(T)": 21.1}, {"member": "Y", "note": "[Y(C₂H₄NO₂)(H₂O)₆]²⁺ + C₂H₄NO₂⁻ ⇌ [Y(C₂H₄NO₂)₂(H₂O)₄]⁺ + 2 H₂O.", "ωB97M-V": 9.9, "PBE0-D3(BJ)": 10.4, "r²SCAN-D4": 9.7, "LC-ωPBE-D3(BJ)": 11.0}, {"member": "Ru", "note": "[Ru(C₂H₄NO₂)(H₂O)₄]²⁺ + C₂H₄NO₂⁻ ⇌ [Ru(C₂H₄NO₂)₂(H₂O)₂]⁺ + 2 H₂O.", "ωB97M-V": 22.7, "PBE0-D3(BJ)": 23.9, "r²SCAN-D4": 23.7, "LC-ωPBE-D3(BJ)": 24.0}, {"member": "In", "note": "[In(C₂H₄NO₂)(H₂O)₄]²⁺ + C₂H₄NO₂⁻ ⇌ [In(C₂H₄NO₂)₂(H₂O)₂]⁺ + 2 H₂O.", "ωB97M-V": 16.3, "PBE0-D3(BJ)": 17.1, "r²SCAN-D4": 16.4, "LC-ωPBE-D3(BJ)": 17.6, "CCSD(T)": 17.6}, {"member": "La", "note": "[La(C₂H₄NO₂)(H₂O)₈]²⁺ + C₂H₄NO₂⁻ ⇌ [La(C₂H₄NO₂)₂(H₂O)₅]⁺ + 3 H₂O.", "ωB97M-V": 9.4, "PBE0-D3(BJ)": 9.2, "r²SCAN-D4": 7.8, "LC-ωPBE-D3(BJ)": 11.2}, {"member": "Ce", "note": "[Ce(C₂H₄NO₂)(H₂O)₇]²⁺ + C₂H₄NO₂⁻ ⇌ [Ce(C₂H₄NO₂)₂(H₂O)₅]⁺ + 2 H₂O.", "ωB97M-V": 8.0, "PBE0-D3(BJ)": 9.4, "r²SCAN-D4": 7.6, "LC-ωPBE-D3(BJ)": 9.9}, {"member": "Au", "note": "[Au(C₂H₅NO₂)(OH)(H₂O)₂]²⁺ + C₂H₄NO₂⁻ ⇌ [Au(C₂H₄NO₂)₂]⁺ + 3 H₂O. Its record lists a doubt.", "ωB97M-V": 35.4, "PBE0-D3(BJ)": 37.5, "r²SCAN-D4": 37.1, "LC-ωPBE-D3(BJ)": 37.9, "CCSD(T)": 38.8}, {"member": "Bi", "note": "[Bi(C₂H₅NO₂)(OH)(H₂O)₃]²⁺ + C₂H₄NO₂⁻ ⇌ [Bi(C₂H₄NO₂)₂(H₂O)₃]⁺ + H₂O.", "ωB97M-V": 13.4, "PBE0-D3(BJ)": 14.7, "r²SCAN-D4": 12.9, "LC-ωPBE-D3(BJ)": 14.6}], "agreement": {"margin": 0.5, "all methods": {"on_each_member's_sign": {"agree": 13, "disagree": 0}, "on_each_pair's_order": {"agree": 72, "disagree": 1, "too_close_to_tell": 5}}, "PBE0-D3(BJ) against ωB97M-V": {"on_each_member's_sign": {"agree": 13, "disagree": 0}, "on_each_pair's_order": {"agree": 74, "disagree": 0, "too_close_to_tell": 4}, "mean_difference": 0.977, "mean_absolute_difference_as_percent_of_the_mean_size": 5.9, "mean_absolute_difference_in_changes_between_members_as_percent_of_their_mean_size": 6.9}, "r²SCAN-D4 against ωB97M-V": {"on_each_member's_sign": {"agree": 13, "disagree": 0}, "on_each_pair's_order": {"agree": 73, "disagree": 0, "too_close_to_tell": 5}, "mean_difference": -0.123, "mean_absolute_difference_as_percent_of_the_mean_size": 4.4, "mean_absolute_difference_in_changes_between_members_as_percent_of_their_mean_size": 13.3}, "LC-ωPBE-D3(BJ) against ωB97M-V": {"on_each_member's_sign": {"agree": 13, "disagree": 0}, "on_each_pair's_order": {"agree": 74, "disagree": 0, "too_close_to_tell": 4}, "mean_difference": 1.66, "mean_absolute_difference_as_percent_of_the_mean_size": 9.7, "mean_absolute_difference_in_changes_between_members_as_percent_of_their_mean_size": 5.6}, "CCSD(T) against ωB97M-V": {"on_each_member's_sign": {"agree": 5, "disagree": 0}, "on_each_pair's_order": {"agree": 9, "disagree": 0, "too_close_to_tell": 1}, "mean_difference": 1.36, "mean_absolute_difference_as_percent_of_the_mean_size": 6.0, "mean_absolute_difference_in_changes_between_members_as_percent_of_their_mean_size": 16.3}}}, {"quantity": "the product's shortest bond from the centre to that ligand, in Å", "methods_and_checks": ["B3LYP-D4 in C-PCM water, with no outer waters. Each species' form was chosen by ωB97M-V, allowing for outer waters, and so needn't be its lowest without them, or in another method."], "members": [{"member": "Al", "note": "In [Al(C₂H₄NO₂)₂(H₂O)₂]⁺.", "B3LYP-D4": 1.85}, {"member": "Sc", "note": "In [Sc(C₂H₄NO₂)₂(H₂O)₃]⁺.", "B3LYP-D4": 2.086}, {"member": "Cr", "note": "In [Cr(C₂H₄NO₂)₂(H₂O)₂]⁺.", "B3LYP-D4": 1.935}, {"member": "Fe", "note": "In [Fe(C₂H₄NO₂)₂(H₂O)₂]⁺.", "B3LYP-D4": 1.965}, {"member": "Co", "note": "In [Co(C₂H₄NO₂)₂(H₂O)₂]⁺.", "B3LYP-D4": 1.872}, {"member": "Ga", "note": "In [Ga(C₂H₄NO₂)₂(H₂O)₂]⁺.", "B3LYP-D4": 1.953}, {"member": "Y", "note": "In [Y(C₂H₄NO₂)₂(H₂O)₄]⁺.", "B3LYP-D4": 2.297}, {"member": "Ru", "note": "In [Ru(C₂H₄NO₂)₂(H₂O)₂]⁺.", "B3LYP-D4": 1.982}, {"member": "In", "note": "In [In(C₂H₄NO₂)₂(H₂O)₂]⁺.", "B3LYP-D4": 2.176}, {"member": "La", "note": "In [La(C₂H₄NO₂)₂(H₂O)₅]⁺.", "B3LYP-D4": 2.528}, {"member": "Ce", "note": "In [Ce(C₂H₄NO₂)₂(H₂O)₅]⁺.", "B3LYP-D4": 2.471}, {"member": "Au", "note": "In [Au(C₂H₄NO₂)₂]⁺.", "B3LYP-D4": 1.996}, {"member": "Bi", "note": "In [Bi(C₂H₄NO₂)₂(H₂O)₃]⁺.", "B3LYP-D4": 2.265}]}]}